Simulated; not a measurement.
{"guest": "Sc", "face": "γ-TiAl(110)", "about": "Sc in place of Al, from the face inwards. That bears on whether it gathers at the face of a growing film of TiAl, or is buried in it. The face was cut from the crystal with a = 2.81, c = 4.06 Å, with Al outermost. Its indices are those of the usual four-atom cell, whose a is √2 times that one. In r²SCAN+rVV10 a thinner clean slab has a lower magnetic state, which isn't used.", "method": "Plane-wave PAW DFT in VASP 6.6.1, with its usual datasets at 450 eV. rev-vdW-DF2 made the structures, from the proposals of the learned potential PET-MAD. RPBE, BEEF-vdW and r²SCAN+rVV10 are single points on those, with all lengths scaled to each one's own lattice. The face is an ideal one, in a small cell with no other defect, and energies are electronic unless they say otherwise. The slab is Al30Ti24, 11.2 Å thick with its lowest 18 atoms held, in a cell of 0.68 nm² by 24.7 Å. Its k-mesh is 3×3 for structures and 4×4 shifted for energies, which are extrapolated from a Gaussian smearing of 0.2 eV, and have a dipole correction. The slab's runs have no spin, and each state was tested for a magnet from one start in rev-vdW-DF2. Against rev-vdW-DF2's, lengths are +1.2% in RPBE, +0.4% in BEEF-vdW, +0.0% in r²SCAN+rVV10. The guest is counted from solid Sc, and the atom that it replaces from solid Al, which needn't be in equilibrium with this compound.", "search": "One Al atom was replaced in each of 3 of its planes. At each site, PET-MAD relaxed 32 starts up to 1.5 Å off the site, and DFT the lowest one or two that stayed within 2.4 Å of it and left the other atoms on theirs. Any structure in which whole planes of the film had slid was set aside, even if lower, since these values are for the unfaulted film. The guest may be lower between the atoms, on top of the face, or where a neighbour has filled the site, none of which is sought here, and nor is any barrier.", "known_errors": ["Our check against measurements, mostly quoted ones, had only lone atoms in pure metals, with no halogen and only two on a lattice site. It added the interstitials' zero-point energies. For the deepest H's energy against the enthalpy of solution in the bulk, in 14 cases (H), rev-vdW-DF2 was off by a mean 0.11 eV (24% of their mean size), and by 21% in the changes between them, which met our mark. The first figure is 42% in RPBE, 52% in BEEF-vdW and 23% in r²SCAN+rVV10. For the face's state against the deepest, beside the enthalpy of segregation, in 15 cases (C, S, Si and H), rev-vdW-DF2 was off by a mean 0.29 eV (23% of their mean size), and by 56% in the changes between them, which missed our mark. The first figure is 25% in RPBE, 25% in BEEF-vdW and 30% in r²SCAN+rVV10. Those on a lattice site were off by 0.70 eV (50%) and 0.75 eV (79%), against measurements that we had marked beforehand as weak.", "In random samples, the differences between a case's states and tops moved by a mean 0.01 eV (1% of their mean size) and at most 0.10 eV, in 174 cases, with two more k-points each way in rev-vdW-DF2. Lone atoms' formation energies then moved by a mean 0.01 eV (1% of their mean size) and at most 0.14 eV, in 171 cases. The Bader charges' grid wasn't tested.", "Our DFT code, a second code with its own datasets, differed on the energies between states and tops by a mean 0.02 eV (1% of their mean size) and at most 0.14 eV, in 122 cases, and in r²SCAN+rVV10 by a mean 0.02 eV (1% of their mean size) and at most 0.15 eV, in 122 cases. It didn't repeat the formation energies.", "On lattice sites, a larger slab moved those differences in rev-vdW-DF2 by a mean 0.11 eV (13% of their mean size) and at most 0.53 eV, in 18 cases, and the formation energies by a mean 0.09 eV (5% of their mean size) and at most 0.59 eV, in 20 cases.", "Between the atoms, a larger slab moved those differences in rev-vdW-DF2 by a mean 0.08 eV (4% of their mean size) and at most 0.37 eV, in 9 cases, and the formation energies by a mean 0.05 eV (4% of their mean size) and at most 0.20 eV, in 9 cases.", "With three times the starts, on the same potential, 1 of 119 states and 1 of 15 tops were new or over 0.05 eV lower."], "sites": [{"site_under_the_outermost_atoms_Å": 0.0, "the_guest_lies": "in the site", "formation_energy_eV": {"rev-vdW-DF2": 0.26, "RPBE": 0.2, "BEEF-vdW": 0.19, "r²SCAN+rVV10": 0.25, "range": "0.07 eV, 31% of their mean size", "signs": "agree"}, "energy_over_that_at_5.5_Å_eV": {"rev-vdW-DF2": -1.26, "RPBE": -1.37, "BEEF-vdW": -1.37, "r²SCAN+rVV10": -1.52, "range": "0.26 eV, 19% of their mean size", "signs": "agree"}, "in_rev-vdW-DF2": {"move_off_the_site_Å": 0.4, "height_over_the_clean_face's_outermost_atoms_Å": 0.4, "nearest_neighbours_Å": {"Al": [2.91, 2.91, 3.05], "Ti": [3.01, 3.01, 3.01, 3.01]}, "bader_charge_e": 1.02, "largest_move_of_a_film_atom_Å": 0.08, "it_and_its_neighbours_Å": "Sc 0.00 0.00 0.40; Al 0.93 -2.72 -0.05; Al -0.93 2.72 -0.04; Ti 2.37 -0.68 -1.32; Ti -2.37 0.68 -1.32; Ti 1.44 2.00 -1.34; Ti -1.44 -2.00 -1.34; Al 0.00 0.00 -2.65"}}, {"site_under_the_outermost_atoms_Å": 2.7, "the_guest_lies": "in the site", "formation_energy_eV": {"rev-vdW-DF2": 1.47, "RPBE": 1.51, "BEEF-vdW": 1.5, "r²SCAN+rVV10": 1.7, "range": "0.23 eV, 15% of their mean size", "signs": "agree"}, "energy_over_that_at_5.5_Å_eV": {"rev-vdW-DF2": -0.05, "RPBE": -0.06, "BEEF-vdW": -0.05, "r²SCAN+rVV10": -0.07, "range": "0.02 eV, of values near zero", "signs": "agree"}, "in_rev-vdW-DF2": {"move_off_the_site_Å": 0.09, "height_over_the_clean_face's_outermost_atoms_Å": -2.65, "nearest_neighbours_Å": {"Al": [2.8, 2.85, 2.85, 2.9], "Ti": [2.88, 2.88, 2.89, 2.89, 2.91, 2.91, 2.91, 2.91]}, "bader_charge_e": 0.95, "largest_move_of_a_film_atom_Å": 0.15, "it_and_its_neighbours_Å": "Sc 0.00 0.00 -2.65; Al 0.00 0.00 0.15; Al 0.93 -2.70 -2.71; Al -0.93 2.70 -2.71; Ti -1.48 -2.04 -1.25; Ti 1.48 2.04 -1.24; Ti 2.43 -0.69 -1.25; Ti -2.43 0.69 -1.25; Al 0.00 0.00 -5.55; Ti -2.40 0.68 -4.15; Ti 2.40 -0.68 -4.15; Ti 1.47 2.02 -4.15; Ti -1.47 -2.02 -4.15"}}, {"site_under_the_outermost_atoms_Å": 5.5, "the_guest_lies": "in the site", "formation_energy_eV": {"rev-vdW-DF2": 1.52, "RPBE": 1.57, "BEEF-vdW": 1.56, "r²SCAN+rVV10": 1.77, "range": "0.25 eV, 16% of their mean size", "signs": "agree"}, "in_rev-vdW-DF2": {"move_off_the_site_Å": 0.06, "height_over_the_clean_face's_outermost_atoms_Å": -5.49, "nearest_neighbours_Å": {"Al": [2.86, 2.86, 2.86, 2.87], "Ti": [2.86, 2.86, 2.87, 2.87, 2.87, 2.87, 2.88, 2.88]}, "bader_charge_e": 0.92, "largest_move_of_a_film_atom_Å": 0.11, "it_and_its_neighbours_Å": "Sc 0.00 0.00 -5.49; Al 0.93 -2.70 -5.51; Al -0.93 2.70 -5.51; Al 0.00 0.00 -2.63; Ti 2.40 -0.69 -4.09; Ti -2.40 0.69 -4.09; Al 0.00 0.00 -8.35; Ti -1.47 -2.02 -4.08; Ti 1.47 2.02 -4.08; Ti -2.39 0.69 -6.92; Ti 2.39 -0.69 -6.92; Ti 1.46 2.02 -6.93; Ti -1.46 -2.02 -6.93"}}], "run_times": ["rev-vdW-DF2 single points on a crystal at several volumes in VASP, 3 runs (1 to 2 atoms): 267 to 442 s each on 16 vCPUs (AMD EPYC, Intel Xeon).", "RPBE single points on a crystal at several volumes in VASP, 3 runs (1 to 2 atoms): 19 to 56 s each on 16 vCPUs (AMD EPYC).", "BEEF-vdW single points on a crystal at several volumes in VASP, 3 runs (1 to 2 atoms): 256 to 589 s each on 16 vCPUs (AMD EPYC, Intel Xeon).", "r²SCAN+rVV10 single points on a crystal at several volumes in VASP, 3 runs (1 to 2 atoms): 100 to 231 s each on 16 vCPUs (AMD EPYC).", "a search with the learned potential PET-MAD, 4 runs (54 atoms): 33 to 45 s each on 16 vCPUs (AMD EPYC, Intel Xeon).", "rev-vdW-DF2 relaxation of a slab in VASP, with the learned potential PET-MAD choosing the steps, 5 runs (54 atoms): 562 to 1,589 s each on 16 vCPUs (AMD EPYC, Intel Xeon).", "rev-vdW-DF2 single point on a slab in VASP, with Bader's charges by critic2, 4 runs (54 atoms): 651 to 1,646 s each on 16 vCPUs (AMD EPYC, Intel Xeon).", "RPBE, BEEF-vdW and r²SCAN+rVV10 single points on a slab in VASP, 4 runs (54 atoms): 2,292 to 5,035 s each on 16 vCPUs (AMD EPYC, Intel Xeon).", "rev-vdW-DF2 test for spin in VASP, 4 runs (54 atoms): 1,210 to 2,223 s each on 16 vCPUs (AMD EPYC, Intel Xeon)."]}